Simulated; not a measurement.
{"formula": "ZnP2", "space_group": "Pna2_1", "property": "lattice thermal conductivity", "of": {"temperature_K": 600}, "method": {"name": "the phonons' Boltzmann equation with three-phonon, four-phonon and isotope scattering, and wave-like tunnelling between branches, on forces from r²SCAN", "program": "The DFT code, phono3py 4.13 and FourPhonon 1.3, with our own scripts for the force constants", "known_error": "In our test of r²SCAN near 300 K on 44 crystals that are bonded in three dimensions, it lay typically 13% above single crystals' measured values and 50% above polycrystals', and one in ten was off by a factor of 2."}, "notes": ["The conductivity is a mean over directions, for the perfect lattice as it is at 0 K, whether or not that survives to this temperature.", "The force constants were fitted to the forces in 118 randomly displaced supercells, with Born charges found by perturbation theory with r²SCAN.", "The strongest bonds set the cubic forces' share, which says little of a loosely held atom.", "The carriers' medians are weighted by the heat that each mode carries, and that of the free path needn't be the product of the other two. These medians follow whichever modes still carry the heat, so more scattering can raise them.", "Branches are counted from the lowest at each wavevector.", "The phonons' mesh has 847 wavevectors, and a listed mode's share of the heat is that of all its equivalent wavevectors together. The modes nearest Γ also stand for the longer waves that the mesh misses, so their shares, and those of the lowest frequencies, depend on the mesh.", "Tunnelling between branches is in the conductivity, and is left out of the shares of the heat and of the medians.", "The grains' walls are taken to scatter every phonon. The values by axis within one grain have the bulk crystal's tunnelling.", "An element's sites are numbered in the order in which the structure lists them.", "Wavevectors q are in the reciprocal axes of the conventional cell.", "The remaining notes are on the crystal's structure and ground state.", "The gap in r²SCAN is typically 20 to 30% too narrow, by our tests."], "values": {"conductivity_W_per_m_K": 9.3, "conductivity_by_axis_W_per_m_K": {"a": 9.1, "b": 9.2, "c": 9.7}, "isotopically_pure_conductivity_W_per_m_K": 9.5, "conductivity_in_100_nm_grains_W_per_m_K": 3.8, "conductivity_by_axis_within_one_100_nm_grain_W_per_m_K": {"a": 3.7, "b": 3.7, "c": 4.0}, "frequency_below_which_heat_is_carried_in_100_nm_grains_cm-1": {"50%": 68, "90%": 143}, "percent_of_heat_by_the_lowest_three_branches_in_100_nm_grains": 75, "lattice_thermal_diffusivity_mm2_per_s": 4.6, "isochoric_heat_capacity_MJ_per_m3_K": 2.02, "heat_carriers": {"median_free_path_nm": 190, "median_speed_km_per_s": 3.2, "median_lifetime_ps": 45, "percent_of_heat_capacity_that_carries_half_the_heat": 0.36}, "frequency_below_which_heat_is_carried_cm-1": {"50%": 47, "90%": 90}, "percent_of_heat_by_frequency_cm-1": {"0 to 20": 6, "20 to 40": 33, "40 to 60": 28, "60 to 80": 18, "80 to 100": 8, "100 to 120": 2, "120 to 140": 1, "over 140": 4}, "percent_of_heat_by_branch": {"1": 38, "2": 29, "3": 21, "4": 3, "5": 3, "6": 0, "7 to 36": 5}, "modes_that_carry_the_most_heat": [{"branch": 2, "at": "q = (1/7, 0, 0)", "equivalent_wavevectors": 2, "frequency_cm-1": 19, "speed_km_per_s": 3.6, "lifetime_ps": 310, "percent_of_heat": 3.0}, {"branch": 1, "at": "q = (0, 0, 1/11)", "equivalent_wavevectors": 2, "frequency_cm-1": 22, "speed_km_per_s": 3.6, "lifetime_ps": 250, "percent_of_heat": 2.9}, {"branch": 1, "at": "q = (0, 1/11, 0)", "equivalent_wavevectors": 2, "frequency_cm-1": 22, "speed_km_per_s": 3.6, "lifetime_ps": 250, "percent_of_heat": 2.8}, {"branch": 1, "at": "q = (1/7, 1/11, 1/11)", "equivalent_wavevectors": 8, "frequency_cm-1": 32, "speed_km_per_s": 3.1, "lifetime_ps": 110, "percent_of_heat": 2.7}, {"branch": 1, "at": "q = (1/7, 0, 0)", "equivalent_wavevectors": 2, "frequency_cm-1": 19, "speed_km_per_s": 3.6, "lifetime_ps": 280, "percent_of_heat": 2.6}, {"branch": 3, "at": "q = (0, 1/11, 0)", "equivalent_wavevectors": 2, "frequency_cm-1": 35, "speed_km_per_s": 5.8, "lifetime_ps": 88, "percent_of_heat": 2.6}, {"branch": 1, "at": "q = (1/7, 0, 1/11)", "equivalent_wavevectors": 4, "frequency_cm-1": 26, "speed_km_per_s": 3.2, "lifetime_ps": 180, "percent_of_heat": 2.6}, {"branch": 3, "at": "q = (0, 0, 1/11)", "equivalent_wavevectors": 2, "frequency_cm-1": 35, "speed_km_per_s": 5.7, "lifetime_ps": 78, "percent_of_heat": 2.3}], "heat_capacity_weighted_anharmonic_linewidth_percent_of_frequency": 1.9, "cubic_forces_at_classical_thermal_displacements_percent_of_harmonic": 23, "four_phonon_percent_of_heat_carrying_phonons_scattering": 11, "tunnelling_percent_of_conductivity": 1}, "structure": {"cell": {"a": 9.228, "b": 5.108, "c": 5.005}, "sites": [["Zn", "4a", 0.1481, 0.0969, 0], ["P", "4a", 0.0034, 0.7414, 0.156], ["P", "4a", 0.132, 0.4306, 0.3354]], "relaxed_in": "r²SCAN", "starting_structure": "a calculated one from the Alexandria database"}, "ground_state": {"method": "r²SCAN", "program": "dft", "energy_above_hull_meV_per_atom": 0, "magnetic_order": "none"}, "notes_on_the_results": {"notes": ["The conductivity would be 13% higher without four-phonon scattering, and 1% lower in the relaxation-time approximation.", "Our own correction for the longest sound waves, which phono3py's mesh samples poorly, gives 17% of the conductivity.", "Tunnelling isn't calculated again for the mean values without four-phonon scattering, with one isotope of each element and in grains, but is held at 0.12 W/(m K).", "By the fitted force constants, the lowest optical mode at Γ is 88 cm⁻¹, moving the atoms mostly along c, with 58% of its kinetic energy on Zn and 42% on P (27% on P1 and 16% on P2); and the lowest mode of the waves that double the cell, at q = (1/2, 0, 0), is 61 cm⁻¹, with 52% of its kinetic energy on Zn and 48% on P (28% on P1 and 19% on P2).", "A separate calculation of its harmonic spectrum, by frozen waves, found no imaginary mode at its own wavevectors."]}, "run_times": {"this_property": ["Drawing of randomly displaced supercells: 2 s on 4 vCPUs (AMD EPYC).", "r²SCAN single point, 122 runs: from 7 s (36 atoms, 12 k-points) to 24 s (60 atoms, 2×2×2 k-mesh) on 16 vCPUs, summing to 23 min.", "r²SCAN DFPT permittivity and Born charges with their ground state (12 atoms, 64 k-points, further k-points of its own for the field's response): 34 s on 16 vCPUs (AMD EPYC).", "phono3py and FourPhonon, phonon Boltzmann transport with three-phonon scattering and randomly sampled four-phonon processes, after a fit of force constants to given forces (12 atoms, 847 three-phonon q-points): 4.3 min on 16 vCPUs (AMD EPYC).", "Together these used 7.3 vCPU-hours."]}}